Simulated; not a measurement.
{"formula": "TlMnTeO6", "space_group": "P312", "property": "magnetic ordering temperature, exchange couplings and magnons", "method": {"name": "r²SCAN linear response, with a classical Monte Carlo", "program": "The DFT code and UppASD 6.0.2"}, "notes": ["The spins are turned slightly, with all the electrons free to relax, and the energy is mapped on E = −Σ J e·e over pairs of unit vectors, so a positive J favours parallel spins.", "The Curie–Weiss temperature is much rougher than an ordering temperature, and can have the wrong sign where couplings compete.", "A coupling's neighbours are the number of such pairs that an atom of its first site has, on average.", "The values leave out spin–orbit coupling.", "The remaining notes are on the crystal's structure and ground state.", "Without a U, r²SCAN can turn an insulating oxide or halide with moments into a metal.", "r²SCAN can give a metal moments that are too large, or that the real one lacks, and can choose the wrong order."], "caution": "Some of these results are doubtful; see the notes after them.", "structure": {"cell": {"a": 5.099, "c": 5.194}, "sites": [["Tl", "1a", 0, 0, 0], ["Mn", "1d", "1/3", "2/3", 0.5], ["Te", "1f", "2/3", "1/3", 0.5], ["O", "6l", 0.0055, 0.3824, 0.705]], "relaxed_in": "r²SCAN", "starting_structure": "a calculated one from the Alexandria database"}, "values": {"curie_temperature_K": 62, "mean_field_temperature_K": 74, "curie_weiss_temperature_K": 74, "model_keeps_the_order": true, "magnon_bandwidth_meV": 23, "mean_spins_with_what_they_induce_μB": {"Mn": 2.32}, "chief_couplings": [{"pair": "Mn–Mn", "distance_Å": 5.1, "neighbours": 6, "J_meV": 0.56}, {"pair": "Mn–Mn", "distance_Å": 5.19, "neighbours": 2, "J_meV": 2.5}, {"pair": "Mn–Mn", "distance_Å": 7.28, "neighbours": 6, "J_meV": 1.33}, {"pair": "Mn–Mn", "distance_Å": 7.28, "neighbours": 6, "J_meV": 0.08}, {"pair": "Mn–Mn", "distance_Å": 8.83, "neighbours": 6, "J_meV": 0.1}, {"pair": "Mn–Mn", "distance_Å": 10.39, "neighbours": 2, "J_meV": 0.44}, {"pair": "Mn–Mn", "distance_Å": 11.57, "neighbours": 12, "J_meV": {"from": 0.13, "to": 0.18}}]}, "ground_state": {"method": "r²SCAN", "program": "dft", "energy_above_hull_meV_per_atom": 34, "magnetic_order": "ferromagnetic"}, "notes_on_the_results": {"notes": ["An oxide or a halide without a gap is often a false metal, whose couplings can be far from the real crystal's.", "In this calculation it is a metal. The moment on Tl (0.25 μB) counts as induced, and not as a spin. Induced moments are by Hirshfeld's partitioning.", "All of one atom's couplings add up to: Mn +19.2 meV. The model fades them out between 12 and 24 Å, and each sum is of the faded ones, though the chief couplings are given whole.", "In the model this order is stable against every small turn, so no spiral, canting or other order lies lower.", "The magnons are from linear spin-wave theory without anisotropy, and the stiffness D of ħω = Dq² is 107 meV Å², the geometric mean of three principal values that run from 80 to 180. That is an exchange stiffness A of 0.85 pJ/m. But the long waves depend too much on distant couplings for that to be given as a value. The higher magnons would be broadened by the electrons' spin flips.", "The response is on a k-mesh of 720 points, with a smearing of 0.1 eV.", "A metal's distant couplings converge slowly. In our test on 142 metals of up to 16 atoms, by the force theorem, a k-mesh 1.5 times as fine, with the couplings faded out by 36 Å, changed the mean-field temperature by a median 1%. It changed those stiffnesses and magnon speeds that we would give as values by a median 3%, and one in ten by over 14%, and it reversed the order's stability against small turns in 9 of the metals.", "The remaining notes are on the crystal's structure and ground state.", "The crystal's relaxation began in space group C2 with 9 atoms in the primitive cell, and ended within 0.03 Å of the higher symmetry of space group P312."]}, "run_times": {"this_property": ["r²SCAN single point (9 atoms, 135 k-points, spin-polarised, light settings): 24 s on 4 vCPUs (Intel Xeon).", "r²SCAN single point with exchange couplings (9 atoms, 720 k-points, spin-polarised): 5.0 min on 16 vCPUs (Intel Xeon).", "UppASD, classical Heisenberg Monte Carlo temperature scan with the model's ground state and spin waves (1 spin and 250 couplings per cell, supercells of some thousands of spins): 4.2 min on 2 vCPUs (AMD EPYC).", "Together these used 90 vCPU-minutes."]}}